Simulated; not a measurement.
{"formula": "RuO2F2", "space_group": "P4_12_12", "property": "optical response and colour of a metal", "method": {"name": "r²SCAN", "program": "dft", "known_error": "In our tests on 21 metals, its reflectance near 633 nm missed the measured one by 4 percentage points in the median, but by 19 to 28 in copper, TiN and AuAl₂, and in an earlier test by 38 in VN."}, "notes": ["The spectrum is that of independent particles, without local fields or spin–orbit coupling. The free electrons' damping isn't calculated, but taken as 0.1 eV. The transitions between bands are smeared by 0.1 eV, and their lifetimes, which would smooth peaks and dips, are left out.", "A reflectance is a flat surface's at normal incidence, and the colour is that of its mirror reflection in daylight. They and ε are means over polarisations. The film is free-standing and has that mean ε, and the sunlight is AM1.5G. The sphere is far smaller than the wavelength, and a value for a range is a mean over photon energy. The dip is the lowest clear local minimum from 390 to 750 nm, and its place is only rough.", "Correlation, which makes the electrons of a narrow d band heavier, is left out, so the real plasma energies are probably lower.", "The lowest plasmon is taken as the first energy at which ε₁ rises through zero with an ε₂ under 2, or under 5 if that zero is sharp. The strongest peak of energy loss can lie far higher."], "structure": {"cell": {"a": 5.141, "c": 8.988}, "sites": [["Ru", "4a", 0.1456, 0.1456, 0], ["O", "8b", 0.0534, 0.6922, 0.3587], ["F", "8b", 0.0808, 0.8332, 0.8995]], "relaxed_in": "r²SCAN", "starting_structure": "a calculated one from the Open Quantum Materials Database"}, "values": {"unscreened_plasma_energy_of_free_electrons_eV": 1.72, "least_unscreened_plasma_energy_over_polarisations_eV": 1.17, "polarisation_of_plasmon_and_onset": "along c", "lowest_plasmon_eV": 4.28, "interband_onset_eV": null, "width_of_clear_window_above_plasmon_eV": 0.0, "reflectance_percent": {"450 nm": 35, "550 nm": 34, "633 nm": 30, "650 nm": 32}, "permittivity_at_633_nm": {"ε1": 0.88, "ε2": 5.6}, "dip_in_reflectance": {"wavelength_nm": 620, "reflectance_percent": 30}, "interband_ε2": {"0.5 eV": 69, "0.75 eV": 35, "1 eV": 22, "1.25 eV": 12, "1.5 eV": 10, "2 eV": 6.0, "3 eV": 7.6, "5 eV": 3.0}, "colour_CIELAB": {"L*": 64, "a*": 0, "b*": -3, "C*": 3}, "sunlight_absorbed_by_an_opaque_piece_percent": 50, "daylight_through_a_10_nm_film_percent": 52, "width_of_hyperbolic_range_eV": 0.0, "absorption_of_a_small_sphere_in_water_um2_per_um3": {"400 to 700 nm": 27, "700 to 1350 nm": 13}, "mean_interband_ε2_from_800_to_2500_nm": 26}, "ground_state": {"method": "r²SCAN", "program": "dft", "energy_above_hull_meV_per_atom": 99, "magnetic_order": "none"}, "notes_on_the_results": {"notes": ["The free electrons' plasma energy is 1.72 eV (1.2 across c and 2.5 along c). The plasmon is given for light polarised along c, where the crystal conducts best. That polarisation's ε₁ first rises through zero at 1.99 eV, but with an ε₂ of 4.8 that is too damped to count as a plasmon. With such a loss a zero counts only if its width is under a fifth of its energy, and this one's width is 1.00 eV. The lowest zero that is sharp, or has little loss, is the plasmon at 4.28 eV. By axis, the lowest plasmons are: 4.09 eV (a zero at 1.87 eV is too damped) across c and 4.28 eV (a zero at 1.99 eV is too damped) along c.", "Up to 8 eV, the mean ε₂ of the transitions between bands has local peaks of 8.1 at 2.8 eV, 3.1 at 5.1 eV, 11 at 6.6 eV and 4.5 at 7.4 eV. For light polarised along c, the ε₂ of the transitions between bands is already over 1 at 0.3 eV, the lowest energy that is looked at, so no onset is given. It is over 1 at the plasmon, so no clear window, in which it would stay under 1, opens there.", "At 633 nm, by axis, ε is 1.5 + 6.2i across c and −0.33 + 4.5i along c.", "Between 0.5 and 5 eV, a small sphere of it in water absorbs with its most prominent peak at 3.76 eV, where its cross-section for each volume is 100 μm² per μm³ and ε is −2.2 + 2.6i for the polarisation that absorbs most. The sphere's plasmon needs ε₁ near −3.5 and a small ε₂.", "From 0.3 eV, the lowest energy that is looked at, to 0.78 eV, ε₁ is negative for one polarisation and positive for another, and that is the widest of several such stretches. But to count as hyperbolic it has to be larger in size than ε₂ in both, and no such range is 0.05 eV wide. Within that stretch it comes nearest at 0.45 eV, where ε is 23 + 53i across c and −63 + 137i along c."]}, "run_times": {"this_property": ["r²SCAN single point with independent-particle optics (20 atoms, 294 k-points, 147-point k-mesh for the optics, 182 bands, k·p interpolation between the k-points): 1.9 min on 4 vCPUs (AMD EPYC)."]}}